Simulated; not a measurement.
{"formula": "NaBiTe2", "space_group": "R-3m", "property": "effective masses", "method": {"name": "r²SCAN+rVV10 without spin–orbit coupling or phonons, as the bare bands' conductivity masses, averaged over each edge's carriers at 300 K", "program": "The DFT code and BoltzTraP2 26.3.1", "known_error": "In our tests on two lead chalcogenides, of whose gaps spin–orbit coupling takes much, masses without it were about four times the measured ones or more."}, "notes": ["A carrier's mass is the harmonic mean over directions.", "The distance to the next band is the least at one k-point, among the states within 0.1 eV of the edge.", "Coordinates of k are in the reciprocal axes of the conventional cell.", "The remaining notes are on the crystal's structure and ground state.", "Without spin–orbit coupling, the gap in r²SCAN+rVV10 of a compound of Pb, Bi or Po can be far wider than the real one, as it is in PbTe and Bi₂Te₃.", "With spin–orbit coupling a gap in r²SCAN+rVV10 is usually too narrow, so it needn't be nearer the real one than the gap without."], "caution": "Some of these results are doubtful; see the notes after them.", "values": {"electron_mass_mₑ": 0.19, "electron_masses_by_direction_mₑ": {"in the ab plane": 0.13, "along c": 1.1}, "electron_density_of_states_mass_mₑ": 0.25, "effective_density_of_conduction_states_at_300_K_per_cm3": 3.1e+18, "conduction_bottom_at": "zone-boundary point k = (0, 0, 1.5)", "distance_to_the_next_conduction_band_eV": 0.61, "hole_mass_mₑ": 0.7, "hole_masses_by_direction_mₑ": {"in the ab plane": 0.55, "along c": 1.5}, "hole_density_of_states_mass_mₑ": 4.2, "effective_density_of_valence_states_at_300_K_per_cm3": 2.1e+20, "valence_top_at": "near k = (0.14, 0, 0.71)", "distance_to_the_next_valence_band_eV": 0.18}, "structure": {"cell": {"a": 4.455, "c": 22.524}, "sites": [["Na", "3a", 0, 0, 0], ["Bi", "3b", 0, 0, 0.5], ["Te", "6c", 0, 0, 0.2468]], "relaxed_in": "r²SCAN+rVV10", "starting_structure": "a calculated one from the Materials Project"}, "ground_state": {"method": "r²SCAN+rVV10", "program": "dft", "energy_above_hull_meV_per_atom": 0, "magnetic_order": "none"}, "notes_on_the_results": {"notes": ["Spin–orbit coupling, which is left out, takes much of HSE06's gap, so the real masses may be far from these, and even several times lighter."]}, "run_times": {"this_property": ["r²SCAN+rVV10 single point with band energies, 5 runs (4 atoms, 75 k-points): from 4 s (bands at 1 k-point) to 13 s (bands at 257 k-points) on 4 vCPUs, summing to 45 s.", "r²SCAN+rVV10 single point with band energies, 2 runs (4 atoms, 75 k-points, bands at 320 k-points): 10 to 17 s each on 16 vCPUs (Intel Xeon).", "BoltzTraP2, band interpolation and Boltzmann transport (4 atoms, 4 bands, 805 irreducible k-points): 44 s on 4 vCPUs (AMD EPYC).", "Together these used 13 vCPU-minutes."]}}